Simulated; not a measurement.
{"formula": "Co3(AsO4)2", "space_group": "P2_1/c", "property": "electric field gradients and quadrupole couplings", "method": {"name": "r²SCAN+U (U = 2.3 eV on Co)", "program": "dft", "known_error": "In our tests on 74 crystals, none a known magnet or with a U, 83 quadrupole couplings lay typically 10% from the measured ones, but small ones can be far off, and in four salts with nearly degenerate d orbitals Fe's Mössbauer splittings were mostly 1.6 to 3 times too large."}, "notes": ["The gradients are for atoms at rest. Vzz is the tensor's principal value of largest size. A coupling is the size of eQVzz/h, for the isotope's tabulated quadrupole moment Q (Stone, IAEA, INDC(NDS)-0833, 2021). A site's number counts its element's sites in the structure's order.", "The gradients are those of the magnetic state, whose order, uneven filling of the orbitals or slight distortion can give a site a gradient or an asymmetry that the structure's symmetry forbids. Where it makes a site's atoms differ, the largest is given. An NQR line leaves out the hyperfine field of that order, which would split it.", "The remaining notes are on the crystal's structure and ground state.", "In our tests on oxides, the gap in r²SCAN with a U missed measured ones by 0.5 eV on average, and was about as often too wide as too narrow.", "r²SCAN+U can choose the wrong magnetic order, or give one to a crystal that really has none."], "caution": "The crystal's structure or ground state is in some doubt; see the notes after the results.", "values": {"sites": {"Co1": {"Vzz_1e21_V_per_m2": 8.52, "asymmetry": 0.44, "isotope": "59Co", "quadrupole_coupling_size_MHz": 86.5, "highest_NQR_line_MHz": 18.2}, "Co2": {"Vzz_1e21_V_per_m2": 10.7, "asymmetry": 0.68, "isotope": "59Co", "quadrupole_coupling_size_MHz": 109, "highest_NQR_line_MHz": 22.2}, "Co3": {"Vzz_1e21_V_per_m2": 7.63, "asymmetry": 0.31, "isotope": "59Co", "quadrupole_coupling_size_MHz": 77.5, "highest_NQR_line_MHz": 16.4}, "As1": {"Vzz_1e21_V_per_m2": -1.69, "asymmetry": 0.67, "Vzz_axis": "at 68° to its shortest bond (to O)", "isotope": "75As", "quadrupole_coupling_size_MHz": 12.7, "highest_NQR_line_MHz": 6.82}, "As2": {"Vzz_1e21_V_per_m2": -3.31, "asymmetry": 0.31, "Vzz_axis": "at 25° to its shortest bond (to O)", "isotope": "75As", "quadrupole_coupling_size_MHz": 24.9, "highest_NQR_line_MHz": 12.6}, "O1": {"Vzz_1e21_V_per_m2": 13.6, "asymmetry": 0.28, "isotope": "17O", "quadrupole_coupling_size_MHz": 8.44, "highest_NQR_line_MHz": 2.49}, "O2": {"Vzz_1e21_V_per_m2": 14.1, "asymmetry": 0.43, "isotope": "17O", "quadrupole_coupling_size_MHz": 8.73, "highest_NQR_line_MHz": 2.53}, "O3": {"Vzz_1e21_V_per_m2": 13.1, "asymmetry": 0.59, "isotope": "17O", "quadrupole_coupling_size_MHz": 8.13, "highest_NQR_line_MHz": 2.3}, "O4": {"Vzz_1e21_V_per_m2": 12.4, "asymmetry": 0.17, "isotope": "17O", "quadrupole_coupling_size_MHz": 7.66, "highest_NQR_line_MHz": 2.29}, "O5": {"Vzz_1e21_V_per_m2": 12.4, "asymmetry": 0.5, "isotope": "17O", "quadrupole_coupling_size_MHz": 7.66, "highest_NQR_line_MHz": 2.2}, "O6": {"Vzz_1e21_V_per_m2": 13.2, "asymmetry": 0.36, "isotope": "17O", "quadrupole_coupling_size_MHz": 8.16, "highest_NQR_line_MHz": 2.39}, "O7": {"Vzz_1e21_V_per_m2": 14.1, "asymmetry": 0.35, "isotope": "17O", "quadrupole_coupling_size_MHz": 8.74, "highest_NQR_line_MHz": 2.56}, "O8": {"Vzz_1e21_V_per_m2": 12.6, "asymmetry": 0.39, "isotope": "17O", "quadrupole_coupling_size_MHz": 7.82, "highest_NQR_line_MHz": 2.28}}}, "structure": {"cell": {"a": 6.479, "b": 8.526, "c": 11.186, "beta": 90.78}, "sites": [["Co", "4e", 0.1091, 0.1687, 0.0554], ["Co", "4e", 0.2416, 0.6682, 0.6402], ["Co", "4e", 0.389, 0.0553, 0.6244], ["As", "4e", 0.1027, 0.0452, 0.3559], ["As", "4e", 0.3916, 0.5854, 0.3661], ["O", "4e", 0.0369, 0.2309, 0.3958], ["O", "4e", 0.076, 0.0961, 0.6172], ["O", "4e", 0.1374, 0.0398, 0.2064], ["O", "4e", 0.1989, 0.5699, 0.4698], ["O", "4e", 0.2953, 0.6417, 0.2322], ["O", "4e", 0.3253, 0.5024, 0.9289], ["O", "4e", 0.4279, 0.211, 0.0784], ["O", "4e", 0.4721, 0.095, 0.8264]], "relaxed_in": "r²SCAN+U (U = 2.3 eV on Co)", "starting_structure": "a calculated one from the Materials Project"}, "ground_state": {"method": "r²SCAN+U", "program": "dft", "energy_above_hull_meV_per_atom": 10, "magnetic_order": "antiferromagnetic"}, "notes_on_the_results": {"notes": ["By Löwdin's projections, As1's p orbital along the axis of Vzz holds 0.66 electrons, and the two across it 0.66 each on average; As2's p orbital along the axis of Vzz holds 0.66 electrons, and the two across it 0.67 each on average. These counts move charge from anions to cations, so they compare only between sites with like neighbours, and to about 0.03 electron. In our tests an imbalance of under 0.2 electron followed the gradient poorly.", "The remaining notes are on the crystal's structure and ground state.", "The crystal lies 10 meV per atom above another structure of this formula, one from the Materials Project in space group P2_1/c too but with its atoms arranged differently.", "The electrons with a U may settle in several states, and this is the lowest that a search found in this cell."]}, "run_times": {"this_property": ["r²SCAN+U single point with electric field gradients (52 atoms, 72 k-points, spin-polarised): 7.5 min on 16 vCPUs (AMD EPYC).", "r²SCAN+U single point (52 atoms, 72 k-points, spin-polarised): 6.9 min on 16 vCPUs (AMD EPYC).", "Together these used 3.8 vCPU-hours."]}}